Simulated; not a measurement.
{"step": "SiBrCl3* → SiCl3* + Br*", "face": "tetragonal WSi₂(112)", "about": "Part of a network of reactions for the thermal atomic layer deposition of WSi2 on itself. The slab was cut from the crystal at rev-vdW-DF2's lattice (a = 3.226, c = 7.858 Å), and is 8.4 Å thick, with its lowest 57% of atoms held and Si outermost. In rev-vdW-DF2 it had the lowest surface energy of 19 endings of 9 low-index faces that aren't polar, each in its smallest cell, at chemical potentials midway between those of the film's equilibria with its two neighbouring solids. In rev-vdW-DF2's tests of this slab with Cl, CO and an adatom, a finer k-mesh than the energies' moved an energy of adsorption by up to 0.005 eV (0.3%), a wider cell (where the site was the same) by 0.04 eV (2.4%), and more held layers by 0.09 eV (5.5%), where the percentages are of those energies' mean size. Its outer atoms shift off their symmetric places, in patterns that lie within 0.02 eV a cell of one another. The film is taken to be this form of the crystal, though it may grow in another, or be amorphous.", "method": "Plane-wave PAW DFT in our DFT code. rev-vdW-DF2 made the structures and vibrations, from starts that learned potentials proposed, and r²SCAN+rVV10, optB88-vdW and RPBE are single points on those structures. optB88-vdW is close kin to rev-vdW-DF2, so their agreement shows little, and RPBE has no dispersion, so it binds large fragments too weakly. A star marks what is adsorbed. Each fragment is alone in its cell on a clean face, where a film that grows is crowded and rough. Energies are electronic, with no zero-point energy unless they say so. The slab is W24Si60, with its lowest 48 atoms held, in a cell of 1.24 nm² by 27.5 Å, with a dipole correction. Its k-mesh is 2×2 shifted for structures and 3×3 for energies, which are extrapolated from a Gaussian smearing of 0.2 eV. Each energy had a search for lower electronic states. rev-vdW-DF2's also tested for a magnet, and the other methods have spin only where it found one. Wavenumbers are with the slab held still, so by the reduced mass the stretch of a bond to one of its atoms is too low, by up to about half where that atom is much the lighter. Reactants and products are each at their lowest found, and apart, from runs that aren't among those timed here. For a metal complex that any cycle doses, a whole silane, H2, O2, O3 and N2O, that is only among the forms in which it lands from the gas. Free molecules and solids were relaxed in rev-vdW-DF2 too, in cells and meshes of their own, and each method has one cutoff for them and the slab. Atoms count as bonded within 1.22 times the sum of their covalent radii plus 0.1 Å, and hollows of different stacking aren't told apart.", "search": "The learned potential PET-MAD began 18 scans and 40 guesses with the bonds half made, and refined the lowest, which it also tried at 24 other places. Another learned potential climbed from 32 copies of the lowest tops. DFT tried 2 of the lowest paths, and a lower one may exist. Moves between sites and conformers are taken to be faster than the step. One calculator jumped between all these structures, which is the likely cause of any warning on its trajectory's energy.", "known_errors": ["Against 15 barriers of small molecules on Ru, Rh, Ir and NiAl, derived from measurements (three are those of functionals that match molecular beams, one of them RPBE), the mean absolute error was 0.41 eV (46% of the mean size) in rev-vdW-DF2, 0.50 (55%) in r²SCAN+rVV10, 0.35 (39%) in optB88-vdW and 0.16 (18%) in RPBE. On average rev-vdW-DF2 put the 7 from the gas 0.56 eV (77%) too low, the 5 splittings on the surface 0.29 eV (31%) too low and the 3 recombinations 0.28 eV (22%) too high. In rev-vdW-DF2, 29 differences between them of over 0.2 eV (0.87 on average) were 58% off, and 86% had the right sign. So rev-vdW-DF2 missed our pass mark (0.2 eV and 25%, with differences under 50% off and 85% right in sign). RPBE met it. Trends between faces are barely tested. No measured case had a halogen, a precursor or a large ligand, or was on Mo or a silicide.", "A random 162 steps were searched again on PET-MAD alone, about three times as hard and from another seed. In rev-vdW-DF2 its top was over 0.1 eV lower (about 14% of a typical barrier) in 24, and that much higher in 11. Only 10 of the lower ones were converged saddles that lead to the products, and those were at most 0.5 eV lower.", "As a test of the program alone, VASP made r²SCAN+rVV10 single points on the same structures for 1099 steps of smaller fragments without spin. Its barriers differed from our DFT code's by a mean 0.004 eV (0.6% of their mean size), and by at most 0.03."], "outcome": "The top is a saddle that was converged on DFT's forces, with a negative curvature along its mode. DFT relaxations from its two sides gave the structures before and after it. Those could stop at 0.05 eV/Å, so either may be a shelf and no true minimum.", "top_above_the_reactants_eV": {"rev-vdW-DF2": 0.39, "r²SCAN+rVV10": 0.49, "optB88-vdW": 0.39, "RPBE": 0.63, "range": "0.24 eV, 51% of their mean size (0.10 eV without RPBE)"}, "top_above_the_free_molecule_eV": {"rev-vdW-DF2": -0.06, "r²SCAN+rVV10": 0.03, "optB88-vdW": -0.17, "RPBE": 0.87, "range": "1.04 eV, 368% of their mean size (0.20 eV without RPBE)", "signs": "differ, but only by RPBE's"}, "reaction_energy_eV": {"rev-vdW-DF2": -1.6, "r²SCAN+rVV10": -1.72, "optB88-vdW": -1.59, "RPBE": -1.52, "range": "0.20 eV, 12% of their mean size (0.13 eV without RPBE)", "signs": "agree"}, "rates": {"about": "By transition-state theory, at kT/h over the highest in free energy of the top and the two sides, with no tunnelling, diffusion or count of equivalent paths. Where two fragments meet, a constant is per site, and is to be multiplied by both coverages. The adsorbate's atoms vibrate harmonically on a rigid slab, with imaginary modes and those under 50 cm⁻¹ raised to that, which understates the entropy of what is loosely bound.", "°C": [200, 300, 400], "forward": {"rev-vdW-DF2_zero_point_change_to_the_top_eV": -0.02, "rev-vdW-DF2_prefactor_over_the_top_at_300_°C_per_s": "2.0e+12", "log10_rate_constant_per_s": {"rev-vdW-DF2": [8.4, 9.1, 9.6], "r²SCAN+rVV10": [7.3, 8.2, 8.8], "optB88-vdW": [8.4, 9.1, 9.6], "RPBE": [5.8, 7.0, 7.8], "range": [2.6, 2.1, 1.8], "range_without_RPBE": [1.1, 0.9, 0.8]}}, "backward": {"rev-vdW-DF2_zero_point_change_to_the_top_eV": -0.01, "rev-vdW-DF2_prefactor_over_the_top_at_300_°C_per_s": "1.7e+12", "log10_rate_constant_per_s": {"rev-vdW-DF2": [-8.8, -5.1, -2.5], "r²SCAN+rVV10": [-11.3, -7.2, -4.3], "optB88-vdW": [-8.8, -5.1, -2.5], "RPBE": [-10.5, -6.6, -3.7], "range": [2.5, 2.1, 1.8], "range_without_RPBE": [2.5, 2.1, 1.8]}}, "from_the_gas": {"about": "Of an ideal gas that is trapped at every collision, and then either leaves or takes this step, on 15 sites a nm².", "collisions_per_site_and_s_at_10_Pa": [5500.0, 5000.0, 4600.0], "log10_chance_per_collision": {"rev-vdW-DF2": [-4.0, -3.9, -3.8], "r²SCAN+rVV10": [-5.0, -4.7, -4.5], "optB88-vdW": [-2.9, -3.0, -3.0], "RPBE": [-13.9, -12.1, -10.8], "range": [11.0, 9.1, 7.8], "range_without_RPBE": [2.1, 1.7, 1.5]}}}, "in_rev-vdW-DF2": {"apart": {"SiBrCl3*": "no bond to the slab", "Br*": "Br to 1 Si", "SiCl3*": "Si to 1 Si"}, "along_the_path": {"before": {"eV_against_the_top_on_the_structures_mesh": -0.39, "parting_Si2–Br5_Å": 2.21, "bonded": "no bond to the slab"}, "top": {"eV_against_the_top_on_the_structures_mesh": 0.0, "parting_Si2–Br5_Å": 2.3, "bonded": "Si to 1 Si"}, "after": {"eV_against_the_top_on_the_structures_mesh": -1.87, "parting_Si2–Br5_Å": 5.09, "bonded": "Si to 1 Si; Br to 1 Si"}}, "at_the_top": {"bonds_to_the_slab_Å": {"Si2–Si(s)": [2.8]}, "own_bonds_Å": {"Cl1–Si2": 2.09, "Si2–Cl3": 2.08, "Si2–Cl4": 2.1, "Si2–Br5": 2.3}, "bader_charge_e": -0.3, "bader_charges_e": {"Cl1": -0.72, "Si2": 2.47, "Cl3": -0.72, "Cl4": -0.73, "Br5": -0.6}, "work_function_eV": {"clean": 4.63, "with_it": 5.5}, "largest_move_of_a_slab_atom_Å": 0.16, "wavenumbers_cm-1": "72i 14 23 28 45 67 103 125 146 177 206 284 447 475 515", "structure_Å": "Cl1 0.00 0.00 5.02; Si2 -0.17 -0.20 2.95; Cl3 -1.23 -1.99 2.87; Cl4 1.87 -0.41 2.52; Br5 -1.32 1.77 2.62; Si(s) -0.38 -0.28 0.16"}}, "notes": ["SiBrCl3* is taken as it lands from the gas, with no full bond from its Si to the slab. A form with one may be much lower, and may be the one in which it lands on another face.", "In RPBE the reactant lies above the free molecule at this structure, so that method's rates here mean little."], "run_times": ["a search for a fragment's poses with the learned potential PET-MAD (89 atoms): 633 s on 16 vCPUs (Intel Xeon).", "a search for a step's saddles with the learned potential PET-MAD (89 atoms): 643 s on 16 vCPUs (AMD EPYC).", "rev-vdW-DF2 search for a saddle and its ends in our DFT code, with the learned potential PET-MAD choosing the steps (89 atoms): 1,040 s on 16 vCPUs (Intel Xeon).", "rev-vdW-DF2 relaxation of a slab in our DFT code (84 atoms): 26 s on 16 vCPUs (AMD EPYC).", "rev-vdW-DF2 single point on a slab in our DFT code, with a search for lower electronic states, 3 runs (84 to 89 atoms): 15 to 320 s each on 16 vCPUs (AMD EPYC, Intel Xeon).", "r²SCAN+rVV10 single point on a slab in our DFT code, with a search for lower electronic states, 2 runs (84 to 89 atoms): 90 to 432 s each on 16 vCPUs (AMD EPYC, Intel Xeon).", "optB88-vdW single point on a slab in our DFT code, with a search for lower electronic states, 2 runs (84 to 89 atoms): 30 to 103 s each on 16 vCPUs (AMD EPYC, Intel Xeon).", "RPBE single point on a slab in our DFT code, with a search for lower electronic states, 2 runs (84 to 89 atoms): 37 to 39 s each on 16 vCPUs (AMD EPYC, Intel Xeon).", "searches for saddles and their ends with a learned potential, and not DFT (89 atoms): 14 s on one shared H100.", "rev-vdW-DF2 force constants of an adsorbate by finite differences in our DFT code (89 atoms): 588 s on 16 vCPUs (AMD EPYC)."]}